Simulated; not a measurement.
{"formula": "CaCuGaGe2", "space_group": "I-4m2", "property": "Bader charges", "method": {"name": "r²SCAN, with Bader's analysis of the density", "program": "our DFT code", "known_error": "In our tests on over 100 crystals, our DFT code's and VASP's mean charges of an element differed by 0.01 e in the median, and by about 0.3 e at most, in perchlorates, where our DFT code's match a calculation with all the electrons."}, "notes": ["A Bader charge is not an oxidation state: in a salt it's usually smaller, and in an alloy it also counts how the atoms share the space.", "Our own script averages the atoms' charges, and gives any maximum of the density on a bond between two like atoms of a non-metal or metalloid to those atoms.", "Electrons between the atoms, as in an electride, count as an atom's unless the density has a maximum there."], "values": {"mean_charges_e": {"Ca": 1.41, "Cu": -0.14, "Ga": 0.14, "Ge": -0.71}, "mean_basin_volumes_Å3": {"Ca": 14.3, "Cu": 16.1, "Ga": 17.4, "Ge": 22.8}}, "structure": {"cell": {"a": 4.252, "c": 10.348}, "sites": [["Ca", "2a", 0, 0, 0], ["Cu", "2c", 0, 0.5, 0.25], ["Ga", "2d", 0, 0.5, 0.75], ["Ge", "4e", 0, 0, 0.3812]], "relaxed_in": "r²SCAN", "starting_structure": "a calculated one from the Alexandria database"}, "ground_state": {"method": "r²SCAN", "program": "our DFT code", "energy_above_hull_meV_per_atom": 86, "magnetic_order": "none"}, "run_times": {"this_property": ["Our DFT code, r²SCAN single point with Bader charges (5 atoms, 972 k-points): 19 s on 4 vCPUs (AMD EPYC)."]}}